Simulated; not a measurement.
{"reaction": "Sn(dmap)2 + H2O → Sn(OH)(dmap) + Hdmap", "what": "Exchange of dmap in bis(1-dimethylamino-2-propoxo)tin with H2O, in the gas", "ligands": {"dmap": "1-dimethylamino-2-propoxo", "OH": "hydroxo"}, "about": "Each species is calculated as one uncharged molecule in vacuum, in its lowest form found, whatever its form in a real solid, liquid or vapour. Molecules are chosen to fill series, and some have never been made.", "series": ["Exchange of dmap in M(dmap)2 with H2O, in the gas", "Exchange of X in SnX2 with H2O, in the gas"], "method": {"program": "The DFT code, in Gaussian basis sets, with all electrons and scalar relativity (X2C).", "structures": "Shapes, conformers and spins were searched with the learned potential OrbMol-v2. The lowest few of each spin were then relaxed in PBE0-D3(BJ), which also gave the harmonic vibrations. That used x2c-TZVPPall on C and H, and the energies' basis on other atoms.", "energies": "Single points on those structures, each with a search for lower electronic states, in x2c-TZVPPall (quadruple zeta from K on) with added diffuse functions, and with no counterpoise correction. Open shells are unrestricted, and so is a singlet where that lowers it. Each species has the spin that is lowest in ωB97M-V, which is the main method. ωB97M(2) is a double hybrid.", "CCSD(T)": "On restricted Hartree–Fock orbitals, in x2c-TZVPPall, plus MP2's change on going to x2c-QZVPPall with added diffuse functions. Hf to Hg instead have cc-pwCVTZ-PP and cc-pwCVQZ-PP, with core potentials. The valence is correlated, with any shells just under it, and the rest is frozen. It isn't extrapolated to a complete basis.", "thermal_terms": "An ideal gas at 1 bar, of rigid rotors with PBE0-D3(BJ)'s unscaled harmonic vibrations. The entropy of modes under about 100 cm⁻¹ is damped by Grimme's formula. Only one conformer counts, so entropies and free energies of floppy molecules are rough. All the methods share these terms, and the spin–orbit shift.", "charges_and_bond_orders": "Intrinsic charges and spin populations come from the DFT code's own form of intrinsic atomic orbitals, and bond orders are Wiberg–Mayer indices in similar orbitals.", "spin_orbit_coupling": "Its shift is that of self-consistent two-component PBE0, in a triple-zeta basis with spin–orbit core potentials on heavy atoms. A light degenerate radical has its first-order lowering instead, and a free F, Cl or Br atom has its hydride's shift plus that lowering (an atom's from the DFT code's built-in PBE atom)."}, "check_against_measurements": "This reaction counts as unchecked, as the check had too few cases like it. On 30 measured exchange enthalpies (nearly all the mean, per ligand, of replacing all of a centre's halides, methyls or hydrides with HF or water), ωB97M-V is off by a mean of 5 kJ/mol (11%), and passes the marks that were set beforehand.", "check_of_the_search": "Of 139 random reactions that were searched again, with 2.5 times the effort and other random starts, 0 of 263 species and 2 of 32 saddles came out over 4 kJ/mol lower. The largest fall in a barrier was 41 kJ/mol (13%). The reaction enthalpies moved by a mean of 0.1 kJ/mol (0.04%). That leaves out 1 whose repeat hadn't ended.", "products_less_reactants": {"enthalpy_at_298_K_kJ_per_mol": {"ωB97M-V": 46.1, "PBE0-D3(BJ)": 41.6, "r²SCAN-D4": 43.2, "ωB97M(2)": 46.8, "CCSD(T)": 49.6}, "agreement": "The 5 values agree on its sign. They span 8 kJ/mol, or 17% of ωB97M-V's.", "its_parts_kJ_per_mol": {"ωB97M-V electronic energy": 44.7, "spin–orbit shift": -0.1, "PBE0-D3(BJ) zero-point energy": 5.7, "heating to 298 K": -4.2}, "PBE0-D3(BJ)_entropy_at_298_K_J_per_mol_K": 60, "ωB97M-V_Gibbs_energy_at_1_bar_kJ_per_mol": {"298 K": 28, "500 K": 15, "700 K": 1}, "D3(BJ)_dispersion's_part_of_PBE0's_value_kJ_per_mol": 19.2}, "barrier": {"path": "One step, in the reactant's spin, in which one molecule of the co-reactant binds to the centre, and passes a hydrogen to the leaving ligand's donor atom. No other mechanism was searched, and one may be faster. Any complex of the two reactants isn't calculated here. Where a Lewis acid meets a base such as NH3 or H2O, the barrier from their complex can be higher by 100 kJ/mol or more.", "search": "It's the lowest found in 24 tries with the learned potential OrbMol-v2, refined in PBE0-D3(BJ). Only the potential's own saddle, which lies close by, was followed downhill to both sides.", "check_against_measurements": "This kind of step is unchecked, as the check had no such case. A check on 9 measured activation energies (of β-hydride elimination from alkyls of B, Al and Ga, and of the decay of SiH4, Si2H6 and GeH4) missed its marks, as only 5 gave a saddle in PBE0. With ωB97M-V added for such saddles, 9 of the same cases give one, and ωB97M-V is off by a mean of 10 kJ/mol (6.3%), and most on Si2H6, whose saddle lies under its products. Its changes between like molecules are 83% off, and too few are clear for a verdict.", "notes": ["In enthalpy the saddle lies below the separate products, so parting those takes more than this barrier."], "from_the_separate_reactants_to_the_saddle_without_tunnelling": {"enthalpy_at_298_K_kJ_per_mol": {"ωB97M-V": 33.9, "PBE0-D3(BJ)": 29.4, "r²SCAN-D4": 23.3, "ωB97M(2)": 37.3, "CCSD(T)": 37.7}, "agreement": "The 5 values agree on its sign. They span 14 kJ/mol, or 42% of ωB97M-V's.", "its_parts_kJ_per_mol": {"ωB97M-V electronic energy": 36.7, "spin–orbit shift": 0.2, "PBE0-D3(BJ) zero-point energy": 2.5, "heating to 298 K": -5.5}, "PBE0-D3(BJ)_entropy_at_298_K_J_per_mol_K": -156, "ωB97M-V_Gibbs_energy_at_1_bar_kJ_per_mol": {"298 K": 80, "500 K": 112, "700 K": 144}, "D3(BJ)_dispersion's_part_of_PBE0's_value_kJ_per_mol": -11.8}, "saddle_in_PBE0-D3(BJ)": {"imaginary_wavenumber_cm⁻¹": 224, "breaking": [{"bond": "O–H", "length_Å": 1.314, "order": 0.33}, {"bond": "Sn–O", "length_Å": 2.487, "order": 0.22}], "forming": [{"bond": "O–H", "length_Å": 1.092, "order": 0.51}, {"bond": "Sn–O", "length_Å": 2.38, "order": 0.35}], "moving_hydrogen's_intrinsic_charge_e": 0.36, "centre's_intrinsic_charge_e": 0.83, "atoms_Å": "Sn 0.000 0.000 0.000; O 1.183 -1.632 1.457; C 1.036 -2.994 1.151; C 0.966 -3.811 2.426; C -0.224 -3.206 0.326; N -0.297 -2.314 -0.827; C 0.711 -2.612 -1.837; C -1.634 -2.351 -1.409; H 1.909 -3.327 0.572; H 1.875 -3.672 3.011; H 0.852 -4.876 2.211; H 0.116 -3.487 3.031; H -0.290 -4.255 -0.001; H -1.086 -2.976 0.953; H 0.602 -3.639 -2.209; H 0.593 -1.922 -2.673; H 1.710 -2.466 -1.432; H -1.869 -3.351 -1.794; H -2.359 -2.068 -0.647; H -1.692 -1.639 -2.234; O -1.619 -0.597 1.181; C -1.849 -0.044 2.429; C -2.592 -1.025 3.321; C -0.538 0.359 3.099; N 0.302 1.162 2.211; C 1.666 1.243 2.709; C -0.243 2.495 2.004; H -2.483 0.858 2.342; H -1.992 -1.926 3.468; H -2.819 -0.594 4.300; H -3.530 -1.314 2.846; H 0.023 -0.548 3.329; H -0.731 0.905 4.035; H 2.068 0.238 2.820; H 1.705 1.758 3.679; H 2.284 1.796 2.001; H -1.241 2.433 1.571; H -0.305 3.052 2.949; H 0.394 3.047 1.312; O 2.335 -0.422 -0.186; H 1.940 -1.165 0.823; H 2.961 0.282 -0.017"}}, "rates": {"method": "Transition-state theory for this one path, with no tunnelling or recrossing, for a free precursor molecule in 100 Pa of the co-reactant. It's capped where the step or its reverse would outrun the collisions of hard spheres 5 Å across. Where the two bind by over about 90 kJ/mol, most of the precursor can be held as their complex, and reacts more slowly than this. It's the forward rate alone, in the high-pressure limit, so a small molecule at a reactor's pressure can be far slower, and a surface far faster. The rates aren't checked against measurements, and an error of 10 kJ/mol changes one 8-fold at 300 °C. The methods share their entropies, whose error can be tenfold too, and isn't in the spread.", "200 °C": {"log10_of_the_rate_per_s": {"ωB97M-V": -1.9, "PBE0-D3(BJ)": -1.4, "r²SCAN-D4": -0.8, "ωB97M(2)": -2.3, "CCSD(T)": -2.3}, "spread_across_methods_in_powers_of_ten": 1.6, "in_ωB97M-V": {"set_by": "the saddle", "ΔH_kJ_per_mol": 34, "log10_of_the_prefactor_of_exp(−ΔH/RT)_per_s": 1.8}}, "300 °C": {"log10_of_the_rate_per_s": {"ωB97M-V": -1.2, "PBE0-D3(BJ)": -0.8, "r²SCAN-D4": -0.2, "ωB97M(2)": -1.5, "CCSD(T)": -1.6}, "spread_across_methods_in_powers_of_ten": 1.3, "in_ωB97M-V": {"set_by": "the saddle", "ΔH_kJ_per_mol": 34, "log10_of_the_prefactor_of_exp(−ΔH/RT)_per_s": 1.9}}, "400 °C": {"log10_of_the_rate_per_s": {"ωB97M-V": -0.7, "PBE0-D3(BJ)": -0.3, "r²SCAN-D4": 0.1, "ωB97M(2)": -0.9, "CCSD(T)": -1.0}, "spread_across_methods_in_powers_of_ten": 1.1, "in_ωB97M-V": {"set_by": "the saddle", "ΔH_kJ_per_mol": 34, "log10_of_the_prefactor_of_exp(−ΔH/RT)_per_s": 2.0}}}, "species": [{"species": "Sn(dmap)2", "name": "bis(1-dimethylamino-2-propoxo)tin", "formula": "C10H24N2O2Sn", "spin": "singlet", "spins_tried": ["singlet", "triplet"], "starts_relaxed": {"by the learned potential": 38, "by DFT, until clearly higher": 2}, "in_PBE0-D3(BJ)": {"bonds_to_the_centre": [{"ligand": "dmap", "count": 2, "binds": "by 2 of its 2 possible donor atoms", "distances_Å": {"Sn–O": 2.058, "Sn–N": 2.493}, "sum_of_those_bonds'_orders": 0.92, "ligand's_intrinsic_charge_e": -0.4}], "angles_degrees": {"N–Sn–N": [142], "N–Sn–O": [75, 80], "O–Sn–O": [97]}, "centre's_charge_e": {"intrinsic": 0.79, "Bader": 1.29}, "dipole_moment_D": 0.1, "highest_filled_level_eV": -5.57, "orbital_gap_eV": 5.37, "zero_point_energy_kJ_per_mol": 905.4, "entropy_at_298_K_J_per_mol_K": 575, "strongest_harmonic_infrared_bands_[cm⁻¹,km/mol]": [[968, 126], [1125, 103], [1180, 217], [2923, 175], [3001, 381]], "atoms_Å": "Sn 0.000 0.000 0.000; O 1.036 -1.361 1.144; C 0.931 -2.728 0.926; C 1.004 -3.479 2.245; C -0.373 -3.072 0.211; N -0.579 -2.227 -0.961; C 0.357 -2.527 -2.032; C -1.953 -2.300 -1.434; H 1.772 -3.080 0.303; H 1.935 -3.235 2.756; H 0.965 -4.561 2.097; H 0.172 -3.184 2.890; H -0.394 -4.136 -0.070; H -1.203 -2.873 0.892; H 0.239 -3.559 -2.390; H 0.185 -1.845 -2.865; H 1.382 -2.392 -1.687; H -2.211 -3.318 -1.757; H -2.618 -1.982 -0.633; H -2.083 -1.625 -2.282; O -1.835 -0.301 0.880; C -2.139 0.218 2.132; C -3.035 -0.741 2.897; C -0.871 0.489 2.937; N 0.106 1.244 2.157; C 1.424 1.201 2.772; C -0.315 2.615 1.921; H -2.692 1.168 2.025; H -2.519 -1.692 3.052; H -3.322 -0.336 3.871; H -3.941 -0.935 2.323; H -0.406 -0.468 3.182; H -1.109 1.016 3.873; H 1.741 0.163 2.850; H 1.417 1.669 3.766; H 2.137 1.737 2.143; H -1.265 2.632 1.389; H -0.428 3.168 2.863; H 0.430 3.121 1.304"}}, {"species": "H2O", "name": "water", "formula": "H2O", "smiles": "O", "spin": "singlet"}, {"species": "Sn(OH)(dmap)", "name": "(1-dimethylamino-2-propoxo)(hydroxo)tin", "formula": "C5H13NO2Sn", "spin": "singlet", "spins_tried": ["singlet", "triplet"], "starts_relaxed": {"by the learned potential": 38, "by DFT, until clearly higher": 5}, "in_PBE0-D3(BJ)": {"bonds_to_the_centre": [{"ligand": "OH", "count": 1, "distances_Å": {"Sn–O": 2.028}, "bond_order": 0.73, "relaxed_force_constant_N_per_m": 232, "ligand's_intrinsic_charge_e": -0.54}, {"ligand": "dmap", "count": 1, "binds": "by 2 of its 2 possible donor atoms", "distances_Å": {"Sn–O": 2.018, "Sn–N": 2.392}, "sum_of_those_bonds'_orders": 1.07, "ligand's_intrinsic_charge_e": -0.32}], "angles_degrees": {"N–Sn–O": [76, 84], "O–Sn–O": [96]}, "centre's_charge_e": {"intrinsic": 0.86, "Bader": 1.28}, "dipole_moment_D": 3.96, "highest_filled_level_eV": -6.33, "orbital_gap_eV": 5.7, "zero_point_energy_kJ_per_mol": 488.2, "entropy_at_298_K_J_per_mol_K": 445, "strongest_harmonic_infrared_bands_[cm⁻¹,km/mol]": [[523, 66], [758, 86], [1175, 92], [2942, 68], [3022, 102]], "atoms_Å": "Sn 0.000 0.000 0.000; O 1.929 0.608 -0.154; H 2.060 1.516 0.120; O 0.025 -1.222 -1.606; C 0.848 -2.347 -1.634; C 1.721 -2.353 -2.875; C 1.728 -2.417 -0.385; N 0.982 -2.023 0.818; C -0.060 -2.987 1.152; C 1.883 -1.809 1.944; H 0.213 -3.249 -1.664; H 1.095 -2.332 -3.766; H 2.352 -3.245 -2.917; H 2.358 -1.467 -2.880; H 2.144 -3.425 -0.255; H 2.549 -1.705 -0.488; H -0.602 -2.647 2.036; H 0.370 -3.974 1.361; H -0.763 -3.074 0.325; H 1.311 -1.485 2.815; H 2.418 -2.732 2.201; H 2.598 -1.032 1.677"}}, {"species": "Hdmap", "name": "1-dimethylamino-2-propanol", "formula": "C5H13NO", "smiles": "C[C@H](O)CN(C)C", "spin": "singlet"}], "run_times": ["search over shapes, conformers and spins, with the learned potential OrbMol-v2, 4 runs (3 to 39 atoms): 13 to 588 s each on 4 vCPUs (AMD EPYC).", "PBE0-D3(BJ) relaxations and vibrations, in the DFT code (39 atoms): 604 s on 16 vCPUs (AMD EPYC).", "single points in four functionals, with PBE0's charges and bond orders, in the DFT code, 2 runs (39 to 42 atoms): 314 to 383 s each on 16 vCPUs (AMD EPYC).", "PBE0-D3(BJ) relaxations and vibrations, in the DFT code (3 atoms): 7 s on 4 vCPUs (AMD EPYC).", "single points in four functionals, with PBE0's charges and bond orders, in the DFT code (3 atoms): 13 s on 4 vCPUs (AMD EPYC).", "PBE0-D3(BJ) relaxations and vibrations, in the DFT code, 2 runs (20 to 22 atoms): 37 to 561 s each on 8 vCPUs (AMD EPYC).", "single points in four functionals, with PBE0's charges and bond orders, in the DFT code, 2 runs (20 to 22 atoms): 79 to 188 s each on 8 vCPUs (AMD EPYC).", "PBE0 single points without and with spin–orbit coupling, in the DFT code, 2 runs (39 to 42 atoms): 38 to 44 s each on 16 vCPUs (AMD EPYC).", "CCSD(T) in a triple-zeta basis, and MP2 in a quadruple-zeta one, in the DFT code (39 atoms): 148 s on one H100.", "PBE0 single points without and with spin–orbit coupling, in the DFT code, 2 runs (3 to 20 atoms): 3 to 7 s each on 4 vCPUs (AMD EPYC).", "CCSD(T) in a triple-zeta basis, and MP2 in a quadruple-zeta one, in the DFT code (3 atoms): 3 s on 4 vCPUs (AMD EPYC).", "PBE0 single points without and with spin–orbit coupling, in the DFT code (22 atoms): 24 s on 8 vCPUs (AMD EPYC).", "CCSD(T) in a triple-zeta basis, and MP2 in a quadruple-zeta one, in the DFT code (22 atoms): 705 s on 32 vCPUs (Intel Xeon).", "CCSD(T) in a triple-zeta basis, and MP2 in a quadruple-zeta one, in the DFT code (20 atoms): 149 s on 16 vCPUs (AMD EPYC).", "search for the saddle point, with the learned potential OrbMol-v2 (42 atoms): 1,482 s on 4 vCPUs (AMD EPYC).", "PBE0-D3(BJ) saddle search and vibrations, in the DFT code (42 atoms): 678 s on 16 vCPUs (AMD EPYC).", "CCSD(T) in a triple-zeta basis, and MP2 in a quadruple-zeta one, in the DFT code (42 atoms): 195 s on one H200."]}